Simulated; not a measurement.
{"formula": "Rb2MnCl4", "space_group": "I4/mmm", "property": "magnetocrystalline anisotropy and orbital moments", "method": {"name": "r²SCAN with spin–orbit coupling, in the projected form, by second variation", "program": "dft", "known_error": "On insulators with first-row d³ or high-spin d⁵ ions in our tests, it missed the measured anisotropy by up to 0.35 meV per magnetic atom. On eight of those in the DFT code, second variation missed by up to 0.13 meV, which was half of that crystal's measured value, and gave the wrong sign for one with a tiny anisotropy. r²SCAN has no unique form for spins that can tilt. On 60 random magnets with small cells, in the DFT code but with older PAW data and coarser k-meshes, the spin–orbit part in its multicollinear form, which we trust less, differed from the projected form's by a median of 21%, and had the other sign for 6. In the projected form, second variation came within 10% of self-consistent runs for 56 of the 58 of those that had both."}, "notes": ["In the calculated order, spins are opposed in all of the Mn–Mn pairs at 5.02 Å and in none at 7.09 Å. The real crystal's pattern can be another.", "Spin–orbit coupling is added to the collinear state by second variation. In r²SCAN the spin moments within atomic spheres are Mn ±4.40 μB. This calculation leaves out the U, so its moments and gap differ from the ground state's. Without spin–orbit coupling, and on a rough k-mesh, the gap is about 3.7 eV.", "The anisotropy is for 0 K, and includes the dipolar energy. We haven't tested the orbital moments against measurements.", "The remaining notes are on the crystal's structure and ground state.", "In our tests on five chlorides and bromides, the gap in r²SCAN with a U was up to 1.5 eV too narrow.", "r²SCAN+U+rVV10 can choose the wrong magnetic order, or give one to a crystal that really has none."], "caution": "Some of these results are doubtful; see the notes after them.", "structure": {"cell": {"a": 5.015, "c": 16.096}, "sites": [["Rb", "4e", 0, 0, 0.3582], ["Mn", "2a", 0, 0, 0], ["Cl", "4c", 0, 0.5, 0], ["Cl", "4e", 0, 0, 0.1576]], "relaxed_in": "r²SCAN+U+rVV10 (U = 1.7 eV on Mn)", "starting_structure": "a measured one from the Crystallography Open Database"}, "values": {"anisotropy_constant_MJ_per_m3": 0.017, "anisotropy_energy_meV_per_magnetic_atom": 0.021, "easy_axis": "c", "hard_axis": "[1 −1 0]", "direction_is_clear_of_the_known_error": false, "orbital_moments_μB": {"spins along c": {"Mn": 0.005}, "spins along [110]": {"Mn": 0.005}}}, "ground_state": {"method": "r²SCAN+U+rVV10", "program": "dft", "energy_above_hull_meV_per_atom": 0, "magnetic_order": "antiferromagnetic"}, "notes_on_the_results": {"notes": ["The easiest direction comes out as c. Spins along [110] cost 0.0214 meV per magnetic atom more, and along [1 −1 0], the hardest, 0.0224. The barrier between the first two is K = 0.0169 MJ/m³. K is less than semilocal functionals usually miss by in an insulator, so which direction is easier isn't settled. The order has less symmetry than the crystal, and this is for the domain whose spins are reversed by the shortest step along [1 −1 1] and kept by that along [111].", "In meV per magnetic atom, the energy along [110] less that along c is made of −0.0005 from spin–orbit coupling in second variation and +0.0219 from the dipolar fields between the atoms (without a sample's shape). Half the change in each element's spin–orbit energy is Rb +0.0012, Mn +0.0048, Cl −0.0063. That splits what two elements cause together equally between them, and would add up to the first part if second order were exact.", "Orbital moments are means over a site's atoms, projected on orthogonalised (Löwdin) atomic orbitals, in second variation, and positive where parallel to the atom's spin.", "The elements' parts nearly cancel, so second variation may be far off a self-consistent result.", "The dipolar part is summed over the spin density of the run without spin–orbit coupling. It leaves out each atom's field on itself, taking an atom to be all the points that lie nearest to it. With touching spheres as the atoms, it would be +0.0227 meV per magnetic atom, in place of +0.0219.", "In its projected form, r²SCAN sees the spin density only along the direction that is being tested, so a tilt of the spins away from that direction has no exchange field.", "By the DFT code's own check, second variation's spin–orbit part may be off even in sign, through terms of higher order in the coupling or too coarse a k-mesh.", "The finest k-mesh has 288 points, with a smearing of 0.05 eV. The directions are compared by their free energies at that smearing. The PAW data and the cutoff, of 528 eV, are the defaults of the DFT code.", "The remaining notes are on the crystal's structure and ground state.", "Only estimates put some other structures of this formula higher, so one may still be lower. They rest on stored DFT results in the DFT code's r²SCAN+U, shifted by a fit to the scale of the DFT code's r²SCAN+U+rVV10. Only the shift depends on structures that a learned potential relaxed."]}, "run_times": {"this_property": ["r²SCAN single point (14 atoms, 36 k-points, spin-polarised): 21 s on 4 vCPUs (Intel Xeon).", "NumPy and SciPy, dipolar sum over the spin density: 14 s on 4 vCPUs (Intel Xeon).", "r²SCAN single point with force-theorem magnetic anisotropy, continued from the converged state, 2 runs (14 atoms, 36 k-points, spin-polarised): 79 s and 3.6 min (288-point k-mesh for the non-self-consistent bands) on 4 vCPUs (Intel Xeon).", "Together these used 22 vCPU-minutes."]}}